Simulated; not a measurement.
{"formula": "C17H14ClN3O4", "space_group": "C2/c", "property": "orbital make-up of the electronic states", "method": {"name": "r²SCAN+rVV10, with Löwdin's projections of the states", "program": "our DFT code", "known_error": "In our tests on 61 crystals, our DFT code and VASP agreed within 0.05 eV on a centre and 1 point on a share nine times in ten, but another choice of orbitals often changes a share by 10 to 60% of itself, and typically moves a centre by 0.1 eV, or by 0.3 for an early metal's d and 0.7 for a metal's p."}, "notes": ["Our DFT code projects the states on free atoms' orbitals, made orthogonal by Löwdin's method, and our own script averages over energy, so counts and shares are approximate.", "A shell's centre is the mean energy of the middle 80% of its filled states, over all its element's atoms, and its marks are the means around their 10% and 90% points. Its count includes its share of the bonds, so a formally empty shell has one too.", "Energies are from the valence-band top, and states are counted down to −12 eV. A shell may have gaps between its marks, so its centre is a mean and needn't be a level. Weight in a distant band can pull a mark far out, and the centre too.", "The shares of the highest filled and the lowest empty state are means over any states that are degenerate with them. Those within 0.3 eV can differ, since a flatter band nearby can outweigh that state.", "The rest of the states lies in shells that aren't named, such as most elements' outer s, or in no orbital, as between the atoms.", "The remaining notes are on the crystal's structure and ground state.", "In a crystal of molecules, the gap in r²SCAN+rVV10 was typically 35 to 45% narrower than by G₀W₀ in our tests."], "caution": "Some of these results are doubtful; see the notes after them.", "structure": {"cell": {"a": 10.269, "b": 22.914, "c": 6.469, "beta": 99.25}, "sites": [["C", "4e", 0, 0.2439, 0.25], ["C", "8f", 0.0669, 0.1486, 0.7702], ["C", "8f", 0.0712, 0.0407, 0.7722], ["C", "8f", 0.1157, 0.1532, 0.2774], ["C", "8f", 0.1184, 0.2133, 0.2781], ["C", "8f", 0.1385, 0.095, 0.7923], ["C", "8f", 0.1589, 0.4585, 0.1393], ["C", "8f", 0.223, 0.4058, 0.1631], ["C", "8f", 0.2341, 0.49, 0.6638], ["H", "4e", 0, 0.0795, 0.25], ["H", "4e", 0, 0.2911, 0.25], ["H", "8f", 0.0524, 0.4605, 0.1009], ["H", "8f", 0.121, 0.1894, 0.7888], ["H", "8f", 0.2038, 0.1267, 0.2971], ["H", "8f", 0.2128, 0.2352, 0.2957], ["H", "8f", 0.1688, 0.3651, 0.1445], ["H", "8f", 0.1837, 0.4482, 0.6469], ["O", "8f", 0.0574, 0.3643, 0.6042], ["O", "8f", 0.1021, 0.2915, 0.8658], ["N", "4e", 0, 0.1249, 0.25], ["N", "8f", 0.1355, 0.011, 0.2932], ["Cl", "4e", 0, 0.6721, 0.25]], "relaxed_in": "r²SCAN+rVV10", "starting_structure": "a measured one from the Crystallography Open Database"}, "values": {"filled_shells": {"C 2p": {"electrons_per_atom": 2.8, "centre_eV": -4.88, "lower_mark_eV": -9.8, "upper_mark_eV": -1.1}, "H 1s": {"electrons_per_atom": 0.7, "centre_eV": -6.0, "lower_mark_eV": -10.4, "upper_mark_eV": -3.3}, "O 2p": {"electrons_per_atom": 4.7, "centre_eV": -3.23, "lower_mark_eV": -7.9, "upper_mark_eV": -0.9}, "N 2p": {"electrons_per_atom": 3.6, "centre_eV": -4.51, "lower_mark_eV": -10.4, "upper_mark_eV": -0.6}, "Cl 3p": {"electrons_per_atom": 1.4, "centre_eV": -7.78, "lower_mark_eV": -8.0, "upper_mark_eV": -6.1}}, "shares_within_0.3_eV_of_the_valence_band_top_percent": {"C 2p": 88, "N 2p": 10, "O 2p": 1, "the rest": 1}, "shares_within_0.3_eV_of_the_conduction_band_bottom_percent": {"C 2p": 71, "N 2p": 24, "the rest": 4}, "shares_of_the_highest_filled_state_percent": {"C 2p": 92, "N 2p": 7}, "shares_of_the_lowest_empty_state_percent": {"C 2p": 70, "N 2p": 24, "the rest": 5}}, "ground_state": {"method": "r²SCAN+rVV10", "program": "our DFT code", "energy_above_hull_meV_per_atom": 438, "magnetic_order": "none"}, "notes_on_the_results": {"notes": ["What a shell has below the lowest energy that is counted, as in the 2s bands of N, O and F, is left out, so its count can be short. That limit may run through a band here, so the marks and centres of H 1s and N 2p may depend on it.", "The remaining notes are on the crystal's structure and ground state.", "Its volume ends 8% smaller than in the measured structure from which it began. The calculation leaves out thermal and zero-point expansion."]}, "run_times": {"this_property": ["Our DFT code, r²SCAN+rVV10 single point with density of states (78 atoms, 36 k-points, 324-point k-mesh for the density of states): 4.5 min on 16 vCPUs (AMD EPYC)."]}}